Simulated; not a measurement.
{"formula": "Mn2TiS4", "space_group": "C2/m", "property": "altermagnetism and spin splitting", "method": {"name": "r²SCAN", "program": "dft", "known_error": "Its classing of a given order agreed with a second analysis for all 137 antiferromagnets in our tests, so it is as sure as the calculated order and structure."}, "notes": ["In the calculated order, spins are opposed in all of the Mn–Mn pairs at 3.29 Å and in none at 3.55 Å. The real crystal's pattern can be another.", "The remaining notes are on the crystal's structure and ground state.", "r²SCAN can choose the wrong magnetic order, or give one to a crystal that really has none."], "caution": "The crystal's structure or ground state is in some doubt; see the notes after the results.", "values": {"is_altermagnet": false, "largest_spin_moment_within_a_sphere_μB": 4.06}, "structure": {"cell": {"a": 12.641, "b": 3.553, "c": 6.261, "beta": 116.52}, "sites": [["Mn", "4i", 0.2742, 0, 0.3056], ["Ti", "2a", 0, 0, 0], ["S", "4i", 0.1132, 0, 0.4263], ["S", "4i", 0.3694, 0, 0.0261]], "relaxed_in": "r²SCAN", "starting_structure": "a calculated one from the Open Quantum Materials Database"}, "ground_state": {"method": "r²SCAN", "program": "dft", "energy_above_hull_meV_per_atom": 64, "magnetic_order": "antiferromagnetic"}, "notes_on_the_results": {"notes": ["It isn't an altermagnet, since an inversion takes one spin's atoms to the other's, which makes the two spins' bands the same at every k-point. None of the orders that were searched is one.", "The remaining notes are on the crystal's structure and ground state.", "Calculated moments can open a gap as narrow as this crystal's in one that is really a metal, as r²SCAN's do in TaSe₂, though a real gap may also be wider."]}}